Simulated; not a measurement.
{"formula": "BiTeI", "space_group": "P2_1/m", "property": "point defect", "of": {"defect": "interstitial H"}, "method": {"name": "DD-RSH-CAM supercell at one k-point, with the atoms held where r²SCAN+rVV10 left them after a search in PBEsol, and corrected for its size", "program": "VASP 6.6.1, with our DFT code for the band gap and the permittivities, and pydefect 0.10.1 for the correction", "known_error": "Hydrogen's levels were 0.13 eV from measured ones on average in eight semiconductors."}, "notes": ["Charges from +1 to −1 were calculated, in a supercell of 48 atoms whose images lie 13.5 Å apart. There, at one mean-value k-point, away from Γ, VASP relaxed eleven defect structures with PBEsol, and then, with r²SCAN+rVV10, the best at each charge that the defect held. A relaxation stops, often at its first step in the second functional, once it is predicted to gain under 4 meV more in the first or 8 meV in the second, and that gain is counted. One that runs out of steps may have up to 50 meV left. The size correction (after Kumagai and Oba) uses a static permittivity of 8 to 36 by axis.", "VASP then ran DD-RSH-CAM on four of the defect's structures and on the perfect cell, with the atoms held. Those are the states that were stable in r²SCAN or might become so, and the hybrid hasn't tested any other charge. The valence-band top is the perfect cell's highest level, moved by r²SCAN's step from its k-point to the true top, and the gap of 1.8 eV is DD-RSH-CAM's by our DFT code. These values leave out spin–orbit coupling, which narrows the ground state's gap by 1.02 eV. DD-RSH-CAM's share of exact exchange falls from 100% at short range to 10% at long range, which is the inverse of the crystal's electronic permittivity, and is half way between at 0.4 Å.", "Only its likeliest places were calculated, so a lower one may have been missed. Only the nearest neighbours are listed, so longer bonds may be left out.", "The remaining notes are on the crystal's structure and ground state.", "Without spin–orbit coupling, the gap in r²SCAN+rVV10 of a compound of Pb, Bi or Po can be far wider than the real one, as it is in PbTe and Bi₂Te₃.", "With spin–orbit coupling a gap in r²SCAN+rVV10 is usually too narrow, so it needn't be nearer the real one than the gap without."], "structure": {"cell": {"a": 6.97, "b": 4.36, "c": 7.677, "beta": 90.81}, "sites": [["Bi", "2e", 0.0129, 0.25, 0.2288], ["Te", "2e", 0.7359, 0.25, 0.9208], ["I", "2e", 0.273, 0.25, 0.5887]], "relaxed_in": "r²SCAN+rVV10", "starting_structure": "a calculated one from the Alexandria database"}, "values": {"host_band_gap_eV": 1.81, "stable_charges": [1, -1], "transition_levels": [{"charges": "+1/-1", "above_valence_band_eV": 1.3, "below_conduction_band_eV": 0.51}]}, "ground_state": {"method": "r²SCAN+rVV10", "program": "our DFT code", "energy_above_hull_meV_per_atom": 10, "magnetic_order": "none"}, "notes_on_the_results": {"notes": ["As the Fermi level rises through the gap, the defect's charge goes from +1 to −1. (+1/−1) lies 1.30 eV above the valence-band top and 0.51 eV below the conduction-band bottom. It takes more than one electron at once (negative U), and there the charge 0 lies 0.17 eV higher.", "Counting from the valence-band top, the study from r²SCAN+rVV10's energies, in HSE06's gap of 1.7 eV, has (+1/−1) at 1.23 eV. That puts (+1/−1) 0.49 eV below HSE06's conduction-band bottom.", "At a charge of +1, it has 1 Te at 1.68 Å. At a charge of −1, it has 1 Bi at 1.85 Å, and one Bi atom has moved 0.8 Å towards it.", "The remaining notes are on the crystal's structure and ground state.", "The crystal lies 10 meV per atom above another structure of this formula, one from the Materials Project in space group P3m1."]}, "run_times": {"this_property": ["Our DFT code, r²SCAN DFPT permittivity and Born charges with their ground state (6 atoms, 72 k-points, 270-point k-mesh for the density and further k-points of its own for the field's response): 38 s on 16 vCPUs (AMD EPYC).", "Our DFT code, RPA@r²SCAN dielectric matrix at one q-point with its ground state (6 atoms, 2 k-points, 973 empty bands, 150 eV screening cutoff): 10 s on 16 vCPUs (AMD EPYC).", "Our DFT code, DD-RSH-CAM single point (6 atoms, 72 k-points): 2.4 min on 16 vCPUs (Intel Xeon).", "Our DFT code, DD-RSH-CAM's screened stand-in single point with band energies (6 atoms, 72 k-points, bands at 6 k-points): 2.8 min on 16 vCPUs (Intel Xeon).", "Our DFT code, r²SCAN single point, 2 runs (6 atoms): 10 s (48 k-points) and 14 s (168 k-points) on 4 vCPUs (Intel Xeon).", "Our DFT code, r²SCAN single point with band energies, 4 runs (6 atoms): from 11 s (105 k-points, bands at 4 k-points) to 26 s (48 k-points, bands at 95 k-points) on 4 vCPUs (Intel Xeon), summing to 65 s.", "Our DFT code, HSE06 single point with band energies (6 atoms, 48 k-points, bands at 5 k-points): 60 s on 16 vCPUs (AMD EPYC).", "Our DFT code, r²SCAN DFPT Γ-point phonons, permittivity and Born charges with their ground state (6 atoms, 72 k-points, 270-point k-mesh for the density and further k-points of its own for the field's response): 55 s on 16 vCPUs (AMD EPYC).", "pydefect, finite-size charge corrections, 17 runs: 2 to 5 s each on 4 vCPUs (AMD EPYC), summing to 64 s.", "Its runs, timed or not, include those on the perfect crystal, and the semilocal search for the defect's structures."]}}